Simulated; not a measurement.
{"formula": "Rb2Pd3Se4", "space_group": "Fddd", "property": "point defect", "of": {"defect": "Pd on Rb's site"}, "method": {"name": "HSE06 supercell at one k-point, with the atoms held where r²SCAN+rVV10 left them after a search in PBEsol, and corrected for its size", "program": "VASP 6.6.1, with our DFT code for the band gap and the permittivities, and pydefect 0.10.1 for the correction"}, "notes": ["Charges from +3 to −1 were calculated, in a supercell of 54 atoms whose images lie 11.0 Å apart. There, at one mean-value k-point, away from Γ, VASP relaxed 16 defect structures with PBEsol, and then, with r²SCAN+rVV10, the best at each charge that the defect held. A relaxation stops, often at its first step in the second functional, once it is predicted to gain under 4 meV more in the first or 8 meV in the second, and that gain is counted. One that runs out of steps may have up to 50 meV left. The size correction (after Kumagai and Oba) uses a static permittivity of 8.7 to 10.7 by axis.", "Where Pd has a partly filled d or f shell, its levels are less sure, since its structures and spins come from semilocal functionals, and a hybrid too can misplace such a shell."], "caution": "Some of these results are doubtful; see the notes after them.", "structure": {"origin_choice": 2, "cell": {"a": 6.36, "b": 11.051, "c": 26.861}, "sites": [["Rb", "16g", 0.125, 0.125, 0.5502], ["Pd", "8a", 0.125, 0.125, 0.125], ["Pd", "16g", 0.125, 0.125, 0.3746], ["Se", "32h", 0.1217, 0.2914, 0.0637]], "relaxed_in": "r²SCAN+rVV10", "starting_structure": "a calculated one from the Materials Project"}, "values": {"host_band_gap_eV": 1.63, "stable_charges": [1, 0, -1], "transition_levels": [{"charges": "+1/0", "above_valence_band_eV": 0.1, "below_conduction_band_eV": 1.52}, {"charges": "0/-1", "above_valence_band_eV": 0.77, "below_conduction_band_eV": 0.86}]}, "ground_state": {"method": "r²SCAN+rVV10", "program": "our DFT code", "energy_above_hull_meV_per_atom": 0, "magnetic_order": "none"}, "notes_on_the_results": {"notes": ["VASP then ran HSE06 on three of the defect's structures and on the perfect cell, with the atoms held. Those are the states that were stable in r²SCAN or might become so, with any other spin that lay lowest in PBEsol but that neither of the two could hold, and the hybrid hasn't tested any other charge. The valence-band top is the perfect cell's highest level, moved by r²SCAN's step from its k-point to the true top, and the gap of 1.6 eV is HSE06's by our DFT code.", "As the Fermi level rises through the gap, the defect's charge goes from +1 to 0, then −1. (+1/0) lies 0.10 eV above the valence-band top and 1.52 eV below the conduction-band bottom. (0/−1) lies 0.77 eV above the valence-band top and 0.86 eV below the conduction-band bottom.", "Counting from the valence-band top, the study from r²SCAN+rVV10's energies, in the same gap, has (0/−1) at 0.71 eV.", "At a charge of +1, it has 3 Se at 2.41 to 2.44 Å, 1 Pd at 2.98 Å and 1 Rb at 3.66 Å, where Rb had 8 Se at 3.56 to 3.71 Å, 6 Pd at 3.77 Å and 3 Rb at 4.02 to 4.17 Å (of which 2 Rb are now 4.91 to 5.19 Å away, 5 Pd are now 4.04 to 6.32 Å away and 5 Se are now 4.51 to 5.60 Å away), and lies 2.6 Å off the site. At a charge of 0, with one unpaired electron and 47% of the atoms' spin on one Pd, it has 3 Se at 2.44 Å, 1 Pd at 2.94 Å and 1 Rb at 3.62 Å, where Rb had 8 Se at 3.56 to 3.71 Å, 6 Pd at 3.77 Å and 3 Rb at 4.02 to 4.17 Å (of which 2 Rb are now 4.97 to 5.30 Å away, 5 Pd are now 4.12 to 6.43 Å away and 5 Se are now 4.64 to 5.57 Å away), and lies 2.7 Å off the site. At a charge of −1, it has 3 Se at 2.43 to 2.47 Å, 1 Pd at 2.95 Å and 1 Rb at 3.61 Å, where Rb had 8 Se at 3.56 to 3.71 Å, 6 Pd at 3.77 Å and 3 Rb at 4.02 to 4.17 Å (of which 2 Rb are now 4.91 to 5.25 Å away, 5 Pd are now 4.09 to 6.39 Å away and 5 Se are now 4.58 to 5.61 Å away), and lies 2.6 Å off the site.", "At a charge of +1, 0 and −1 it has moved so far that it is really an interstitial beside a vacancy. Only the nearest neighbours are listed, so longer bonds may be left out.", "The level (+1/0) lies so near the valence-band top that the charge +1 may not be stable.", "The remaining notes are on the crystal's structure and ground state.", "At its size, the gap in r²SCAN+rVV10 is typically 20 to 40% too narrow, by our tests, and can be under half the real one."], "on_the_method": {"known_error": "This sort of defect wasn't checked systematically, but donors' levels deeper than 0.1 eV were 0.3 eV from measured ones on average, and anion vacancies' 0.5 eV."}}, "run_times": {"this_property": ["Our DFT code, r²SCAN single point, 2 runs (18 atoms): 17 s (20 k-points) and 32 s (96 k-points) on 4 vCPUs (AMD EPYC).", "Our DFT code, r²SCAN single point with band energies, 3 runs (18 atoms, 20 k-points): from 12 s (bands at 34 k-points) to 15 s (bands at 43 k-points) on 16 vCPUs (AMD EPYC), summing to 40 s.", "Our DFT code, HSE06 single point with band energies (18 atoms, 50 k-points, bands at 4 k-points): 5.9 min on 32 vCPUs (AMD EPYC).", "Our DFT code, r²SCAN single point with band energies (18 atoms, 75 k-points, bands at 4 k-points): 14 s on 4 vCPUs (AMD EPYC).", "Our DFT code, r²SCAN DFPT Γ-point phonons, permittivity and Born charges with their ground state (18 atoms, 75 k-points, further k-points of its own for the field's response): 2.0 min on 16 vCPUs (AMD EPYC).", "pydefect, finite-size charge corrections, 21 runs: 1 to 3 s each on 4 vCPUs (AMD EPYC), summing to 43 s.", "Its runs, timed or not, include those on the perfect crystal, and the semilocal search for the defect's structures."]}}